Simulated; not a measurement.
{"formula": "Cs2CaCoCl6", "space_group": "Fm-3m", "property": "relaxed structure and formation energy", "method": {"name": "r²SCAN+U+rVV10 (U = 2.3 eV on Co)", "program": "dft", "known_error": "On oxides and halides with a U in our tests, it missed measured formation enthalpies by 0.03 eV per atom and volumes by 2% on average. Its competing phases and elements may have used any of our builds. Put on one zero, their energies agreed within 0.13 meV per atom in nine of ten, but about one magnetic run in fifty ended in another state."}, "notes": ["A learned potential took the relaxation's first steps, and DFT finished it. No distortion of lower symmetry was looked for, except any that an order of spins or orbitals brings, so the crystal may be unstable against one.", "The hull is built from a list of measured and predicted phases of these elements, in the same method. Most of those were relaxed by a learned potential and then loosely by DFT, which in a few left the potential's cell as it was.", "The energies of the metals with a U, and of O₂, F₂ and Cl₂, each have a shift that is fitted to measured formation enthalpies.", "The formation energy is relative to bcc Cs, fcc Ca, Co's fitted energy and Cl₂'s fitted energy.", "Our list of phases has no other structure of this formula, so none was compared.", "Its gap is called direct or indirect in the zone of the magnetic cell, which is twice as large as the crystal's primitive cell and folds its bands.", "In our tests on five chlorides and bromides, the gap in r²SCAN with a U was up to 1.5 eV too narrow.", "r²SCAN+U+rVV10 can choose the wrong magnetic order, or give one to a crystal that really has none."], "caution": "Some of these results are doubtful; see the notes after them.", "structure": {"cell": {"a": 10.315}, "sites": [["Cs", "8c", 0.25, 0.25, 0.25], ["Ca", "4a", 0, 0, 0], ["Co", "4b", 0.5, 0.5, 0.5], ["Cl", "24e", 0.2614, 0, 0]], "relaxed_in": "r²SCAN+U+rVV10 (U = 2.3 eV on Co)", "before_relaxation": {"source": "a calculated one from the Alexandria database", "space_group": "Fm-3m", "cell": {"a": 10.45}, "sites": [["Cs", "8c", 0.25, 0.25, 0.25], ["Ca", "4a", 0, 0, 0], ["Co", "4b", 0.5, 0.5, 0.5], ["Cl", "24e", 0.2632, 0, 0]]}}, "values": {"formation_energy_eV_per_atom": -2.11, "energy_above_hull_meV_per_atom": 9, "band_gap_eV": 3.49, "gap_is_direct": true, "least_direct_gap_eV": 3.49, "density_g_per_cm3": 3.5, "volume_Å3_per_atom": 27.43, "magnetic_order": "antiferromagnetic", "kind_of_order_is_decided_in_this_method": true, "net_moment_μB_per_formula_unit": 0.0, "dimensions_of_bonding": 3, "is_polar": false, "nearest_neighbours_Å": {"Co–Cl": 2.46, "Ca–Cl": 2.7, "Cs–Cl": 3.65}, "neighbours": {"Cs": "12 Cl at 3.65 Å [CsCl₁₂ cuboctahedron]", "Ca": "6 Cl at 2.70 Å [CaCl₆ octahedron]", "Co": "6 Cl at 2.46 Å [CoCl₆ octahedron]", "Cl": "1 Co at 2.46 Å, 1 Ca at 2.70 Å and 4 Cs at 3.65 Å"}, "lowest_mixture_of_other_formulas": [{"formula": "CsCaCl3", "space_group": "Pm-3m", "share_of_atoms": 0.5, "formation_energy_eV_per_atom": -2.624, "structure_is_from": "the Materials Project"}, {"formula": "CsCoCl3", "space_group": "P6_3/mmc", "share_of_atoms": 0.5, "formation_energy_eV_per_atom": -1.615, "structure_is_from": "the Materials Project"}], "energy_above_that_mixture_meV_per_atom": 9}, "notes_on_the_results": {"notes": ["Through its 6 Cl, Ca shares corners with 6 Co. Through its 6 Cl, Co shares corners with 6 Ca. That count leaves out Cs.", "The spins lie 7.3 Å or more apart and hardly couple, so they would be paramagnetic at all but the lowest temperatures.", "Occupations of the d shells' natural orbitals, out of 1 for each spin, with U = 2.3 eV on Co: Co, majority 1.00 × 5 and minority 1.00 × 2, 0.12 × 2, 0.04.", "The electrons with a U may settle in several states, and this is the lowest that a search found in this cell. The orbitals with a U have less symmetry than the starting structure, and the atoms were free to follow."]}, "run_times": {"relaxation_and_ground_state": ["The learned potential PET-OMat, first guess at the structure, which DFT may not use (10 atoms): 10 s on 4 vCPUs (AMD EPYC).", "r²SCAN+U+rVV10 single point, 2 runs (10 atoms, 4×4×4 k-mesh, spin-polarised): 31 to 40 s each on 4 vCPUs (Intel Xeon).", "r²SCAN+U+rVV10 search for the lowest filling of the orbitals, 3 runs (spin-polarised, light settings): from 43 s (20 atoms, 4 k-points) to 1.7 min (10 atoms, 2×2×2 k-mesh) on 4 vCPUs (Intel Xeon), summing to 3.9 min.", "r²SCAN+U+rVV10 single point, 8 runs (10 atoms): from 6 s (3×3×3 k-mesh, light settings) to 17 s (4×4×4 k-mesh, spin-polarised) on 4 vCPUs (Intel Xeon), summing to 93 s.", "r²SCAN+U+rVV10 single point, 4 runs (20 atoms, spin-polarised, light settings): from 5 s (16 k-points) to 15 s (15 k-points) on 16 vCPUs, summing to 32 s.", "r²SCAN+U+rVV10 relaxation, 6 runs (spin-polarised): from 6 s (10 atoms, 4×4×4 k-mesh, 5 steps) to 22 s (10 atoms, 6×6×6 k-mesh, 2 steps) on 16 vCPUs, summing to 88 s.", "r²SCAN+U+rVV10 single point with band energies, 2 runs (20 atoms, 108 k-points, spin-polarised): 14 s (bands at 12 k-points) and 26 s (bands at 54 k-points) on 16 vCPUs (AMD EPYC).", "Together these used 70 vCPU-minutes."]}}